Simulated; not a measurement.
{"formula": "Ca2MgAs2", "space_group": "Cmc2_1", "property": "point defect", "of": {"defect": "Mg on Ca's site", "site": ["Ca", "4a", 0, 0.0345, 0]}, "method": {"name": "HSE06 supercell at one k-point, with the atoms held where r²SCAN+rVV10 left them after a search in PBEsol, and corrected for its size", "program": "VASP 6.6.1, with our DFT code for the band gap and the permittivities, and pydefect 0.10.1 for the correction"}, "notes": ["Charges from +2 to −2 were calculated, in a supercell of 50 atoms whose images lie 11.0 Å apart. There, at one mean-value k-point, away from Γ, VASP relaxed 19 defect structures with PBEsol, and then, with r²SCAN+rVV10, the best at each charge that the defect held. A relaxation stops, often at its first step in the second functional, once it is predicted to gain under 4 meV more in the first or 8 meV in the second, and that gain is counted. One that runs out of steps may have up to 50 meV left. The size correction (after Kumagai and Oba) uses a static permittivity of 14.3 to 15.1 by axis. Of two sites it is on the one that is lowest at a charge of 0, by 0.34 eV in PBEsol. Its other charges were started only there, and on another site its levels may differ.", "VASP then ran HSE06 on one of the defect's structures and on the perfect cell, with the atoms held. Those are the states that were stable in r²SCAN or might become so, and the hybrid hasn't tested any other charge. The valence-band top is the perfect cell's highest level, moved by r²SCAN's step from its k-point to the true top, and the gap of 1.9 eV is HSE06's by our DFT code.", "An electron that might trap itself beside it wasn't sought. Only the nearest neighbours are listed, so longer bonds may be left out.", "The remaining notes are on the crystal's structure and ground state.", "The gap in r²SCAN+rVV10 is typically 20 to 30% too narrow, by our tests."], "values": {"host_band_gap_eV": 1.9, "stable_charges": [0], "transition_levels": []}, "structure": {"cell": {"a": 4.284, "b": 16.198, "c": 7.205}, "sites": [["Ca", "4a", 0, 0.0345, 0], ["Ca", "4a", 0, 0.2013, 0.3364], ["Mg", "4a", 0, 0.4022, 0.157], ["As", "4a", 0, 0.1767, 0.7513], ["As", "4a", 0, 0.4383, 0.7918]], "relaxed_in": "r²SCAN+rVV10", "starting_structure": "a calculated one, made by putting other elements into a structure from the Materials Project or the Crystallography Open Database and relaxing it with the learned potential PET-OMat"}, "ground_state": {"method": "r²SCAN+rVV10", "program": "our DFT code", "energy_above_hull_meV_per_atom": 0, "magnetic_order": "none"}, "notes_on_the_results": {"notes": ["The defect is neutral at every Fermi level, with no level found in the gap. No positive state was found to be stable in the gap. No negative state was found to be stable in the gap.", "Counting from the valence-band top, the study from r²SCAN+rVV10's energies, in the same gap, has no level in the gap.", "At a charge of 0, it has 5 As at 2.72 to 3.04 Å and 4 Mg at 3.23 to 3.31 Å, where Ca had 5 As at 2.92 to 3.04 Å and 4 Mg at 3.23 to 3.43 Å."], "on_the_method": {"known_error": "This sort of defect wasn't checked systematically, but donors' levels deeper than 0.1 eV were 0.3 eV from measured ones on average, and anion vacancies' 0.5 eV."}}, "run_times": {"this_property": ["Our DFT code, r²SCAN single point, 2 runs (10 atoms): 10 s (48 k-points) and 23 s (162 k-points) on 4 vCPUs (AMD EPYC).", "Our DFT code, r²SCAN single point with band energies, 4 runs (10 atoms, 48 k-points): from 9 s (bands at 7 k-points) to 32 s (bands at 67 k-points) on 4 vCPUs (AMD EPYC), summing to 66 s.", "Our DFT code, HSE06 single point with band energies (10 atoms, 48 k-points, bands at 2 k-points): 75 s on 16 vCPUs (AMD EPYC).", "Our DFT code, r²SCAN single point with band energies (10 atoms, 80 k-points, bands at 4 k-points): 14 s on 4 vCPUs (AMD EPYC).", "Our DFT code, r²SCAN DFPT Γ-point phonons, permittivity and Born charges with their ground state (10 atoms, 60 k-points, further k-points of its own for the field's response): 41 s on 16 vCPUs (AMD EPYC).", "pydefect, finite-size charge corrections, 16 runs: 2 to 3 s each on 4 vCPUs, summing to 35 s.", "Its runs, timed or not, include those on the perfect crystal, and the semilocal search for the defect's structures."]}}